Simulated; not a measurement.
{"formula": "C6H5NO4S", "space_group": "P2_1/c", "property": "band gap", "method": {"name": "HSE06, without phonons or spin–orbit coupling, but for the values that name the coupling", "program": "dft", "known_error": ""}, "notes": ["Coordinates of k are in the reciprocal axes of the conventional cell."], "structure": {"cell": {"a": 4.637, "b": 5.701, "c": 26.866, "beta": 94.94}, "sites": [["C", "4e", 0.0484, 0.1604, 0.3713], ["C", "4e", 0.1444, 0.02, 0.6183], ["C", "4e", 0.1526, 0.1398, 0.325], ["C", "4e", 0.1559, 0.2536, 0.0392], ["C", "4e", 0.1801, 0.1723, 0.6586], ["C", "4e", 0.2808, 0.0447, 0.5703], ["H", "4e", 0.1096, 0.1971, 0.8966], ["H", "4e", 0.2068, 0.0686, 0.9818], ["H", "4e", 0.2513, 0.6157, 0.0481], ["H", "4e", 0.305, 0.2545, 0.3088], ["H", "4e", 0.514, 0.0745, 0.5762], ["O", "4e", 0.0613, 0.6461, 0.4508], ["O", "4e", 0.2982, 0.2084, 1.0001], ["O", "4e", 0.3744, 0.0231, 0.2042], ["O", "4e", 0.4773, 0.0597, 0.1269], ["N", "4e", 0.3532, 0.1258, 0.1633], ["S", "4e", 0.0156, 0.5957, 0.7924]], "relaxed_in": "r²SCAN+rVV10", "starting_structure": "a measured one from the Crystallography Open Database"}, "values": {"band_gap_eV": 3.33, "gap_type": "direct", "valence_top_at": "zone-boundary point k = (0.5, 0, 0)", "conduction_bottom_at": "zone-boundary point k = (0.5, 0, 0)", "least_direct_gap_eV": 3.33, "band_gap_with_spin_orbit_eV": 3.33}, "ground_state": {"method": "r²SCAN+rVV10", "program": "dft", "energy_above_hull_meV_per_atom": 391, "band_gap_eV": 2.59, "magnetic_order": "none"}, "notes_on_the_results": {"notes": ["Spin–orbit coupling doesn't change the gap in r²SCAN on this structure, and so is taken not to change HSE06's.", "The remaining notes are on the crystal's structure and ground state.", "Its volume ends 5% smaller than in the measured structure from which it began. The calculation leaves out thermal and zero-point expansion."]}, "run_times": {"this_property": ["HSE06 single point with band energies (68 atoms, 18 k-points, bands at 7 k-points): 63 s on 32 vCPUs (Intel Xeon).", "r²SCAN single point, 2 runs (68 atoms): 13 s (60 k-points) and 16 s (18 k-points) on 16 vCPUs.", "r²SCAN single point with band energies, 2 runs (68 atoms, 18 k-points): 19 s (bands at 52 k-points) and 22 s (bands at 49 k-points) on 16 vCPUs (AMD EPYC).", "r²SCAN+SOC single point with band energies (68 atoms, 18 k-points, with a search for the band edges over many further k-points): 27 s on 16 vCPUs (AMD EPYC).", "Together these used 59 vCPU-minutes.", "Of these, the runs added for a study of the band edges with spin–orbit coupling (methods run: r²SCAN, r²SCAN+SOC) used 26 vCPU-minutes.", "A calculation may also rest on runs that weren't added for it."]}}